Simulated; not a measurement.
{"title": "MeOH replacing Br on (*Ge)₃GeBr, on Ge(111), with one Br on each top Ge atom", "sort": "exchange of an end group", "process": "chemical etching, by neutral molecules or atoms in a vacuum, with no ions, light or solvent", "equation": "(*Ge)₃GeBr + MeOH(g) → (*Ge)₃Ge(OCH₃) + HBr(g)", "notation": "A star marks an atom that is bound to the rest of the solid, a dot a dangling bond, and (g) one molecule or atom in the gas.", "surface": "Ge(111), with one Br on each top Ge atom. It was made from the H-ended face, with Br in place of each H.", "molecules": ["MeOH, methanol"], "series": [{"series": "A molecule breaks one of a surface atom's bonds (the proton's relay: none; the surface: Ge(111), with one Br on each top Ge atom; the site: 1; the bond: to Br; the atom's end groups: Br; the atom's bonds to the solid: 3)", "what_changes": "the etchant", "here": "MeOH"}, {"series": "A molecule breaks one of a surface atom's bonds (the etchant: MeOH; the proton's relay: none; the atom's end groups: Br; the atom's bonds to the solid: 3; the kind of bond: an end group's)", "what_changes": "the surface and its site", "here": "Ge(111), with one Br on each top Ge atom; site 1; (*Ge)₃GeBr; bond to Br"}, {"series": "A molecule breaks one of a surface atom's bonds (the etchant: MeOH; the proton's relay: none; the surface: Ge(111), with one X on each top Ge atom; the site: 1; the bond: to X; the atom's end groups: X; the atom's bonds to the solid: 3)", "what_changes": "the halogen X", "here": "Br"}], "method": {"slab": "The slab was cut from the bulk crystal, with 3 bilayers and an H-capped back. The lowest bilayer and its H are held. For this record DFT relaxed all but the 27 held atoms of the slab's 72 (Ge₅₄H₉Br₉), in a periodic cell of 12.00 by 12.00 Å at 120° (1.25 nm²) that is 27.5 Å high.", "dft": "Plane-wave PAW DFT, with a cutoff of 540 eV (around which the plane waves fade out), a 2×2 mesh of k-points shifted from Γ by 0.5 and 0.5 of a step, Gaussian smearing of 0.01 eV and a dipole correction. Each gas is one molecule in a box, at the same cutoff. Structures were converged on r²SCAN+rVV10's own forces, to 0.03 eV/Å unless a doubt says otherwise, by our optimiser, in which a learned potential only chooses the next point. Each energy is then a single point with a search for lower electronic states, magnetic ones included. The values in HSE06-D3(BJ), rev-vdW-DF2, RPBE and ωB97M-V are such single points on r²SCAN+rVV10's structures, and not those methods' own minima or saddles. RPBE has no dispersion term, so can put a state that dispersion binds, as it does a large adsorbed molecule, far too high.", "search": "Paths were searched with the potential PET-MAD (PET-MAD-S 1.6, learned from r²SCAN without spin), with D3(BJ) added. From 1 choice of reacting atoms it relaxed 112 poses with the bonds half made, tried to climb from 16 of them to saddles, and drove the bonds from 10 other starts, and found 26 paths, repeats included. 2 of the lowest paths were then tried in DFT. The record gives one that runs downhill from the gas if there is one, and otherwise the lowest, preferring those without side reactions. Each saddle has a negative curvature in DFT, and was followed down on both sides. A lower path, or another reaction altogether, may exist. Any barrier between the gas and the path's start wasn't searched for in DFT. Beside those counts, a second search from 32 new starts, with another learned potential, offered DFT one further path. The lowest product was also sought by a second search, from new starts.", "zero_point_terms": "They are harmonic, from the vibrations of 11 atoms at and around the reacting bonds, with all the others held.", "warnings": "The optimiser's points go through the program's interface for dynamics, which can warn of a trajectory's energy whenever the search jumps to an unrelated structure. A real change of electronic state at a given structure shows against its single point, and is then listed as a doubt."}, "known_errors": ["Where 17 saddles from the same search were set against experiments, mostly for small molecules on silicon and metals, r²SCAN+rVV10's energy from the gas was off by 0.38 eV on average (70% of their mean size), and too low in 16. Against seven measured activation energies of eliminations from silanes, halodisilanes and germanes in the gas, r²SCAN+rVV10 with zero-point terms was off by 0.18 eV on average (8%), and missed our mark on the changes between like reactions (0.28 eV off, or about 100% of their mean size). On those molecules ωB97M-V (7%) and CCSD(T) (5%) met our marks. The highest step of one atom's removal didn't predict the measured activation energies of eight whole etches of Si and SiO₂, and missed our mark. Three of those, all by halogens or their atoms, had a stage for which no path to a stable product was found, and the other five were off by 0.8 eV on average (about 80%).", "In a random 44 steps with a whole barrier, a harder search from another seed moved that by a mean 0.04 eV (3%), and lowered no highest saddle by over 0.05 eV, but in two it found only a barrier 0.3 or 0.5 eV (5 or 48%) higher. Of eight with a partial or stray path, it lowered one by 1.05 eV (75% of those barriers' mean). Of 11 with no barrier, it gave a saddle in one. ", "Energies are electronic ones, extrapolated to no smearing, with no zero-point, thermal or entropy terms and no spin–orbit coupling. They hold for this slab and coverage, and the slab's size wasn't varied for this case."], "doubts": ["Some of these results are doubtful; see the notes after them."], "reacting_bonds": {"mechanism_searched": "The reacting Ge atom gains OCH₃, and the Br atom from which it parts gains H.", "site_and_mechanism": "directly", "bonds_to_form": ["Ge46–O74", "Br64–H78"], "bonds_to_break": ["O74–H78", "Ge46–Br64"]}, "outcome": "Two saddles were found on the path.", "values": [{"quantity": "barrier", "definition": "The energy of saddle 2 less that of the path's start. It's the path's largest rise from a minimum to a later saddle.", "eV": {"r²SCAN+rVV10": 1.91, "HSE06-D3(BJ)": 2.0, "rev-vdW-DF2": 1.83, "RPBE": 2.64, "ωB97M-V": 2.01}, "agreement": "The slab's 4 methods with dispersion span 0.18 eV, or 9% of r²SCAN+rVV10's value.", "zero_point_term_to_add_eV": {"r²SCAN+rVV10": 0.01}}, {"quantity": "saddle's energy from the gas", "definition": "The energy of saddle 2 less that of the reactants apart. It's negative where the saddle lies below the gas's level.", "eV": {"r²SCAN+rVV10": 1.66, "HSE06-D3(BJ)": 1.78, "rev-vdW-DF2": 1.63, "RPBE": 2.7, "ωB97M-V": 1.78}, "agreement": "The slab's 4 methods with dispersion agree on the sign, and span 0.15 eV, or 9% of r²SCAN+rVV10's value. RPBE, without dispersion, has the same sign as r²SCAN+rVV10.", "zero_point_term_to_add_eV": {"r²SCAN+rVV10": 0.04}}, {"quantity": "reverse barrier", "definition": "The energy of saddle 2 less that of the path's end. It's the largest such rise on the way back from the path's end.", "eV": {"r²SCAN+rVV10": 1.25, "HSE06-D3(BJ)": 1.2, "rev-vdW-DF2": 1.17, "RPBE": 1.79, "ωB97M-V": 1.34}, "agreement": "The slab's 4 methods with dispersion span 0.17 eV, or 14% of r²SCAN+rVV10's value.", "zero_point_term_to_add_eV": {"r²SCAN+rVV10": 0.11}}, {"quantity": "largest rise", "definition": "Each method's own largest rise from one state to a later one, between the reactants and the products, among the states that it calculated. In r²SCAN+rVV10 it's from the path's start to saddle 2.", "eV": {"r²SCAN+rVV10": 1.91, "HSE06-D3(BJ)": 2.0, "rev-vdW-DF2": 1.83, "RPBE": 2.7, "ωB97M-V": 2.01}, "agreement": "The slab's 4 methods with dispersion span 0.18 eV, or 9% of r²SCAN+rVV10's value.", "zero_point_term_to_add_eV": {"r²SCAN+rVV10": 0.01}}, {"quantity": "adsorption energy", "definition": "The energy of the path's start less that of the reactants apart. It's negative where the gas binds, before it reacts. Only places near the reacting sites were searched.", "eV": {"r²SCAN+rVV10": -0.24, "HSE06-D3(BJ)": -0.22, "rev-vdW-DF2": -0.2, "RPBE": 0.06, "ωB97M-V": -0.23}, "agreement": "The slab's 4 methods with dispersion agree on the sign, and span 0.04 eV, or 17% of r²SCAN+rVV10's value. RPBE, without dispersion, has the opposite sign to r²SCAN+rVV10.", "zero_point_term_to_add_eV": {"r²SCAN+rVV10": 0.03}}, {"quantity": "reaction energy", "definition": "The energy of the products apart less that of the reactants apart. It's negative where the step releases energy. The surface after was relaxed from this path's end, and may not be in its lowest form.", "eV": {"r²SCAN+rVV10": 0.63, "HSE06-D3(BJ)": 0.8, "rev-vdW-DF2": 0.61, "RPBE": 0.72, "ωB97M-V": 0.67}, "agreement": "The slab's 4 methods with dispersion agree on the sign, and span 0.19 eV, or 30% of r²SCAN+rVV10's value. RPBE, without dispersion, has the same sign as r²SCAN+rVV10.", "zero_point_term_to_add_eV": {"r²SCAN+rVV10": -0.11}}, {"quantity": "reaction energy before anything leaves", "definition": "The energy of the path's end less that of the reactants apart.", "eV": {"r²SCAN+rVV10": 0.42, "HSE06-D3(BJ)": 0.58, "rev-vdW-DF2": 0.45, "RPBE": 0.9, "ωB97M-V": 0.45}, "agreement": "The slab's 4 methods with dispersion agree on the sign, and span 0.16 eV, or 38% of r²SCAN+rVV10's value. RPBE, without dispersion, has the same sign as r²SCAN+rVV10.", "zero_point_term_to_add_eV": {"r²SCAN+rVV10": -0.07}}, {"quantity": "desorption energy of what leaves", "definition": "The energy of the products apart less that of the path's end. It includes the surface's relaxation afterwards, and no barrier to it was searched for.", "eV": {"r²SCAN+rVV10": 0.21, "HSE06-D3(BJ)": 0.22, "rev-vdW-DF2": 0.15, "RPBE": -0.19, "ωB97M-V": 0.22}, "agreement": "The slab's 4 methods with dispersion agree on the sign, and span 0.07 eV, or 33% of r²SCAN+rVV10's value. RPBE, without dispersion, has the opposite sign to r²SCAN+rVV10.", "zero_point_term_to_add_eV": {"r²SCAN+rVV10": -0.04}}], "rate_constants": {"about": "log₁₀ of rates in s⁻¹ over one saddle at one site, by harmonic transition-state theory. Each takes its method's energies, and r²SCAN+rVV10's quantum vibrations of the atoms that the zero-point terms cover, with those under 50 cm⁻¹ raised to that. The spread is that of the methods with dispersion. It isn't the whole error, since tunnelling, other paths, anharmonic motion and the other atoms' entropy are left out. None is given where a barrier is too low for the theory, or from a molecule that the method binds by under 3kT. They haven't been checked against measurements, and aren't rates of growth or etching.", "tables": [{"of": "From the gas over saddle 2. It's for a free site and an ideal gas at 1 Torr, and holds while adsorbed molecules mostly desorb again. None is given where they would mostly fill the site.", "rates": [{"celsius": 25, "log10_per_second": {"r²SCAN+rVV10": -28.7, "HSE06-D3(BJ)": -30.7, "rev-vdW-DF2": -28.1, "RPBE": -46.2, "ωB97M-V": -30.7}, "spread_in_decades": 2.6}, {"celsius": 250, "log10_per_second": {"r²SCAN+rVV10": -16.5, "HSE06-D3(BJ)": -17.6, "rev-vdW-DF2": -16.1, "RPBE": -26.4, "ωB97M-V": -17.6}, "spread_in_decades": 1.5}, {"celsius": 600, "log10_per_second": {"r²SCAN+rVV10": -9.8, "HSE06-D3(BJ)": -10.5, "rev-vdW-DF2": -9.6, "RPBE": -15.8, "ωB97M-V": -10.5}, "spread_in_decades": 0.9}]}, {"of": "From the path's start over saddle 2. The molecule can desorb instead, so this doesn't rank gases by how readily they react.", "rates": [{"celsius": 25, "log10_per_second": {"r²SCAN+rVV10": -22.0, "HSE06-D3(BJ)": -23.6, "rev-vdW-DF2": -20.7, "RPBE": null, "ωB97M-V": -23.8}, "spread_in_decades": 3.1}, {"celsius": 250, "log10_per_second": {"r²SCAN+rVV10": -8.5, "HSE06-D3(BJ)": -9.4, "rev-vdW-DF2": -7.7, "RPBE": null, "ωB97M-V": -9.5}, "spread_in_decades": 1.8}]}, {"of": "Backwards from the path's end over saddle 2. The molecule can desorb instead, so this doesn't rank gases by how readily they react.", "rates": [{"celsius": 25, "log10_per_second": {"r²SCAN+rVV10": -11.7, "HSE06-D3(BJ)": -11.0, "rev-vdW-DF2": -10.5, "RPBE": null, "ωB97M-V": -13.3}, "spread_in_decades": 2.8}, {"celsius": 250, "log10_per_second": {"r²SCAN+rVV10": -2.2, "HSE06-D3(BJ)": -1.8, "rev-vdW-DF2": null, "RPBE": null, "ωB97M-V": -3.1}}]}]}, "notes": ["Where two minima follow each other on the path, the saddle between them wasn't located. They can differ in conformation or in bonding.", "A separate search over sites and conformers found no product of this equation alone that lies more than 0.05 eV below this path's.", "HSE06-D3(BJ)'s values are less sure, since the program warned of saddle 1 (dispersion reference change)."], "states": {"about": "All of these are r²SCAN+rVV10's, unless a key names another method. An atom's number is its place in the cell, and a bonded neighbour is any atom within about 1.3 times the sum of the covalent radii, which at a saddle can be a mere contact. Energies count from the surface before the step, with any arriving gas far away. An imaginary wavenumber is from DFT's curvature along a direction that the optimiser's model gave, so its size is a lower limit. Stiff vibrations are the harmonic ones above 1300 cm⁻¹, of the atoms around the reacting bonds alone. Bader's charges are left out where their basins were doubtful, and on a slab with covalent bonds between like atoms, where their signs can mislead. Löwdin's are on another scale, and are too positive by the electrons that their orbitals miss, as their mean shows. A slab's gap and edges are those of the whole thin slab at its k-points, surface states and underside included, so they aren't the material's own. Those points omit Γ, so they can overstate even the slab's gap, and serve only to compare states. Where a molecule has no bound empty level, its LUMO is a state of its box. The dipole is the whole cell's, and is positive where its positive end is on top.", "in_order": [{"state": "the surface before the step", "is": "a minimum", "lengths_Å": {"Ge46–Br64": 2.31}, "bonded_neighbours_Å": {"Ge46": "Br64 2.31, Ge39 2.44, Ge40 2.44, Ge37 2.44", "Br64": "Ge46 2.31"}, "loewdin_charges_e": {"Ge46": 0.26, "Br64": -0.14, "mean of all atoms": 0.03}, "gap_eV": {"r²SCAN+rVV10": 1.31, "HSE06-D3(BJ)": 1.69}, "band_edges_from_the_vacuum_eV": {"r²SCAN+rVV10": {"highest_filled": -5.82, "lowest_empty": -4.51}, "HSE06-D3(BJ)": {"highest_filled": -6.05, "lowest_empty": -4.36}}, "dipole_e_Å": -0.87}, {"state": "the arriving gas", "is": "a molecule of CH₄O", "lengths_Å": {"O74–H78": 0.96}, "stiff_vibrations_per_cm": [1376, 1475, 1495, 1508, 2991, 3036, 3115, 3832], "bonded_neighbours_Å": {"O74": "H78 0.96, C73 1.42", "H78": "O74 0.96"}, "loewdin_charges_e": {"O74": -0.55, "H78": 0.42, "mean of all atoms": 0.05}, "homo_lumo_gap_eV": {"r²SCAN+rVV10": 6.43, "HSE06-D3(BJ)": 7.07}}, {"state": "the path's start", "is": "a minimum", "energy_eV": -0.24, "lengths_Å": {"Ge46–O74": 5.32, "Br64–H78": 2.81, "O74–H78": 0.96, "Ge46–Br64": 2.31}, "stiff_vibrations_per_cm": [1377, 1472, 1493, 1505, 2975, 3024, 3109, 3768], "bonded_neighbours_Å": {"Ge46": "Br64 2.31, Ge39 2.44, Ge40 2.44, Ge37 2.44", "Br64": "Ge46 2.31", "O74": "H78 0.96, C73 1.42", "H78": "O74 0.96"}, "loewdin_charges_e": {"Ge46": 0.26, "Br64": -0.12, "O74": -0.54, "H78": 0.38, "mean of all atoms": 0.03}, "gap_eV": {"r²SCAN+rVV10": 1.31, "HSE06-D3(BJ)": 1.69}, "dipole_e_Å": -0.98}, {"state": "saddle 1", "is": "a saddle", "energy_eV": 1.52, "lengths_Å": {"Ge46–O74": 2.01, "Br64–H78": 3.81, "O74–H78": 0.99, "Ge46–Br64": 3.05}, "angles_deg": {"H78–O74–Ge46": 112, "Br64–Ge46–O74": 71, "O74–H78–Br64": 36, "Ge46–Br64–H78": 42}, "imaginary_wavenumber_per_cm": 59, "stiff_vibrations_per_cm": [1431, 1454, 1472, 1488, 3066, 3115, 3156, 3193], "bonded_neighbours_Å": {"Ge46": "O74 2.01, Ge39 2.42, Ge40 2.44, Ge37 2.45", "Br64": "Ge39 2.53", "O74": "H78 0.99, C73 1.46, Ge46 2.01", "H78": "O74 0.99"}, "loewdin_charges_e": {"Ge46": 0.42, "Br64": -0.28, "O74": -0.44, "H78": 0.35, "mean of all atoms": 0.03}, "gap_eV": {"r²SCAN+rVV10": 1.22, "HSE06-D3(BJ)": 1.59}, "dipole_e_Å": -0.53, "other_bonds_since_the_reactants": "Ge39–Br64 formed"}, {"state": "intermediate 1", "is": "a minimum", "energy_eV": 1.42, "lengths_Å": {"Ge46–O74": 1.99, "Br64–H78": 4.03, "O74–H78": 1.0, "Ge46–Br64": 3.6}, "other_bonds_since_the_reactants": "Ge39–Br64 formed, and Ge30–Ge39 parted"}, {"state": "intermediate 2", "is": "a minimum", "energy_eV": 1.64, "lengths_Å": {"Ge46–O74": 2.02, "Br64–H78": 2.07, "O74–H78": 1.0, "Ge46–Br64": 3.6}, "other_bonds_since_the_reactants": "Ge39–Br64 formed, and Ge30–Ge39 parted"}, {"state": "saddle 2", "is": "a saddle", "energy_eV": 1.66, "lengths_Å": {"Ge46–O74": 1.93, "Br64–H78": 1.82, "O74–H78": 1.06, "Ge46–Br64": 3.59}, "angles_deg": {"H78–O74–Ge46": 100, "Br64–Ge46–O74": 51, "O74–H78–Br64": 154, "Ge46–Br64–H78": 36}, "imaginary_wavenumber_per_cm": 34, "stiff_vibrations_per_cm": [1437, 1468, 1480, 1482, 2103, 3068, 3152, 3242], "bonded_neighbours_Å": {"Ge46": "O74 1.93, Ge37 2.43, Ge40 2.44, Ge39 2.45", "Br64": "H78 1.82, Ge39 2.93", "O74": "H78 1.06, C73 1.47, Ge46 1.93", "H78": "O74 1.06, Br64 1.82"}, "loewdin_charges_e": {"Ge46": 0.42, "Br64": -0.37, "O74": -0.43, "H78": 0.31, "mean of all atoms": 0.03}, "gap_eV": {"r²SCAN+rVV10": 1.3, "HSE06-D3(BJ)": 1.68}, "dipole_e_Å": -0.71, "other_bonds_since_the_reactants": "Ge39–Br64 formed"}, {"state": "the path's end", "is": "a minimum", "energy_eV": 0.42, "lengths_Å": {"Ge46–O74": 1.78, "Br64–H78": 1.43, "O74–H78": 2.43, "Ge46–Br64": 5.43}, "stiff_vibrations_per_cm": [1467, 1470, 1492, 2532, 3016, 3100, 3101], "bonded_neighbours_Å": {"Ge46": "O74 1.78, Ge39 2.41, Ge40 2.45, Ge37 2.46", "Br64": "H78 1.43", "O74": "C73 1.43, Ge46 1.78", "H78": "Br64 1.43"}, "loewdin_charges_e": {"Ge46": 0.53, "Br64": -0.15, "O74": -0.53, "H78": 0.2, "mean of all atoms": 0.03}, "gap_eV": {"r²SCAN+rVV10": 1.33, "HSE06-D3(BJ)": 1.71}, "dipole_e_Å": -0.96}, {"state": "the surface after the step", "is": "a minimum", "lengths_Å": {"Ge46–O74": 1.77}, "stiff_vibrations_per_cm": [1473, 1479, 1487, 3007, 3085, 3097], "bonded_neighbours_Å": {"Ge46": "O74 1.77, Ge39 2.42, Ge40 2.45, Ge37 2.45", "O74": "C73 1.42, Ge46 1.77"}, "loewdin_charges_e": {"Ge46": 0.53, "O74": -0.52, "mean of all atoms": 0.03}, "gap_eV": {"r²SCAN+rVV10": 1.33, "HSE06-D3(BJ)": 1.71}, "band_edges_from_the_vacuum_eV": {"r²SCAN+rVV10": {"highest_filled": -5.68, "lowest_empty": -4.34}, "HSE06-D3(BJ)": {"highest_filled": -5.91, "lowest_empty": -4.2}}, "dipole_e_Å": -0.76}, {"state": "the leaving gas", "is": "a molecule of HBr", "lengths_Å": {"Br64–H78": 1.42}, "stiff_vibrations_per_cm": [2638], "bonded_neighbours_Å": {"Br64": "H78 1.42", "H78": "Br64 1.42"}, "loewdin_charges_e": {"Br64": -0.14, "H78": 0.22, "mean of all atoms": 0.04}, "homo_lumo_gap_eV": {"r²SCAN+rVV10": 6.8, "HSE06-D3(BJ)": 7.31}}]}, "structures": {"about": "Positions in Å of the reacting groups and the atoms that hold them, with the vacuum along +z. The minima and saddles are r²SCAN+rVV10's. The slab is periodic in its plane, so two bonded atoms may be printed a cell apart.", "the path's start": "Ge37 2.01 8.07 14.06; Ge39 4.01 4.61 14.06; Ge40 6.01 8.08 14.06; Ge46 4.01 6.92 14.85; Br64 4.01 6.92 17.16; C73 3.11 9.74 20.40; O74 4.17 9.14 19.68; H75 2.14 9.26 20.19; H76 3.33 9.62 21.46; H77 3.02 10.81 20.19; H78 3.99 9.24 18.74", "saddle 1": "Ge37 2.00 8.11 14.00; Ge39 4.00 4.66 14.81; Ge40 6.02 8.10 14.04; Ge46 4.00 7.08 14.97; Br64 4.04 5.11 17.29; C73 4.19 7.97 18.11; O74 3.86 8.10 16.69; H75 3.46 7.33 18.59; H76 5.19 7.55 18.17; H77 4.17 8.98 18.51; H78 3.10 8.75 16.67", "saddle 2": "Ge37 1.98 8.11 13.98; Ge39 4.04 4.64 14.62; Ge40 6.04 8.13 14.06; Ge46 3.99 7.08 14.87; Br64 4.13 4.70 17.55; C73 4.24 7.86 17.88; O74 3.50 7.32 16.73; H75 3.75 7.44 18.75; H76 5.28 7.54 17.84; H77 4.14 8.93 17.85; H78 3.43 6.30 17.03", "the path's end": "Ge37 2.03 8.07 14.10; Ge39 4.00 4.57 14.02; Ge40 5.98 8.06 14.10; Ge46 4.00 6.83 14.87; Br64 4.02 4.98 19.98; C73 4.04 7.61 17.54; O74 3.99 6.51 16.62; H75 3.18 7.54 18.21; H76 4.96 7.55 18.12; H77 4.00 8.58 17.04; H78 4.00 5.04 18.55"}, "notes_on_the_results": {"doubts": ["By intermediate 1, Ge30–Ge39 parted too. The equation doesn't show that, and the energies include it."]}, "run_times": ["r²SCAN+rVV10 relaxation, with the learned potential PET-MAD choosing the steps, 10 runs (72 to 78 atoms): 64 to 749 s each on 16 vCPUs (AMD EPYC, Intel Xeon).", "r²SCAN+rVV10 single point, with a search for lower electronic states, 16 runs (72 to 78 atoms): 94 to 412 s each on 16 vCPUs (AMD EPYC, Intel Xeon).", "search for the step's paths with the learned potential PET-MAD and D3(BJ) (78 atoms): 1,418 s on 16 vCPUs (Intel Xeon).", "starts for a second search with the learned potential PET-MAD and D3(BJ) (78 atoms): 281 s on 8 vCPUs (AMD EPYC).", "searches for saddles and their ends with a learned potential, and not DFT (78 atoms): 42 s on one shared H100.", "single points on a second search's paths with the learned potential PET-MAD and D3(BJ) (78 atoms): 46 s on 4 vCPUs (AMD EPYC).", "r²SCAN+rVV10 relaxation of a molecule in the DFT code, with the learned potential PET-MAD choosing the steps, 2 runs (2 to 6 atoms): 22 to 29 s each on 8 vCPUs (AMD EPYC).", "r²SCAN+rVV10 single point of a molecule in the DFT code, with a search for lower electronic states, 2 runs (2 to 6 atoms): 19 to 34 s each on 8 vCPUs (AMD EPYC).", "r²SCAN+rVV10 search for saddles and their ends in the DFT code, with the learned potential PET-MAD choosing the steps (78 atoms): 7,106 s on 16 vCPUs (Intel Xeon).", "search for the lowest product with the learned potential PET-MAD and D3(BJ) (78 atoms): 113 s on 16 vCPUs (Intel Xeon).", "first guesses at the step's saddles with the learned potential PET-MAD and D3(BJ) (78 atoms): 180 s on 16 vCPUs (Intel Xeon).", "relaxations with a learned potential, and not DFT (76 atoms): 9 s on one shared H100.", "checks of the proposed structures with the learned potential PET-MAD and D3(BJ) (78 atoms): 33 s on 8 vCPUs (AMD EPYC).", "rev-vdW-DF2 single point of a molecule in the DFT code, with a search for lower electronic states, 2 runs (2 to 6 atoms): 10 to 13 s each on 8 vCPUs (AMD EPYC).", "RPBE single point of a molecule in the DFT code, with a search for lower electronic states, 2 runs (2 to 6 atoms): 6 to 12 s each on 8 vCPUs (AMD EPYC, Intel Xeon).", "HSE06-D3(BJ) single point of a molecule in the DFT code, with a search for lower electronic states, 2 runs (2 to 6 atoms): 12 to 24 s each on 8 vCPUs (AMD EPYC, Intel Xeon).", "ωB97M-V single point of a molecule in the DFT code, with a search for lower electronic states, 2 runs (2 to 6 atoms): 31 to 37 s each on 8 vCPUs (AMD EPYC).", "rev-vdW-DF2 single point, with a search for lower electronic states (72 atoms): 215 s on 16 vCPUs (Intel Xeon).", "RPBE single point, with a search for lower electronic states (72 atoms): 76 s on 16 vCPUs (AMD EPYC).", "HSE06-D3(BJ) single point, with a search for lower electronic states (72 atoms): 660 s on 16 vCPUs (AMD EPYC).", "ωB97M-V single point, with a search for lower electronic states (72 atoms): 2,344 s on 16 vCPUs (AMD EPYC).", "rev-vdW-DF2 single points on 5 structures in the DFT code, with a search for lower electronic states (78 atoms): 636 s on 16 vCPUs (AMD EPYC).", "RPBE single points on 5 structures in the DFT code, with a search for lower electronic states (78 atoms): 573 s on 16 vCPUs (AMD EPYC).", "HSE06-D3(BJ) single points on 5 structures in the DFT code, with a search for lower electronic states (78 atoms): 127 s on one H100.", "ωB97M-V single points on 5 structures in the DFT code, with a search for lower electronic states (78 atoms): 333 s on one H100.", "r²SCAN+rVV10 force constants by finite differences in the DFT code, 6 runs (72 to 78 atoms): 412 to 2,569 s each on 16 vCPUs (AMD EPYC, Intel Xeon).", "r²SCAN+rVV10 force constants by finite differences in the DFT code, 2 runs (2 to 6 atoms): 24 to 122 s each on 8 vCPUs (AMD EPYC, Intel Xeon)."]}